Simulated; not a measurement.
{"formula": "Na2ThTe3", "space_group": "C2/m", "property": "refractive index and optical absorption", "method": {"name": "r²SCAN+rVV10 by independent particles, moved to HSE06's gap, without excitons, local fields, phonons or spin–orbit coupling", "program": "dft", "known_error": "In our tests on 54 crystals with direct gaps over 1.2 eV, it missed the refractive index measured below the gap by 3% on average, while Abbe numbers were about a quarter too high, and absorption near the edge was often only half the measured."}, "notes": ["If p, d or f levels of Te form a band edge, spin–orbit coupling mixes them, which can brighten a weak or forbidden transition, though not one that parity forbids, and can shrink the spread between polarisations.", "The onsets share the error of HSE06's gap. In our tests on 150 semiconductors to which it gave 1 to 4 eV, HSE06 missed the measured gap by 0.3 eV on average, and was up to about 1 eV too narrow in ionic ones.", "Coordinates of k are in the reciprocal axes of the conventional cell.", "The remaining notes are on the crystal's structure and ground state.", "The gap in r²SCAN+rVV10 is typically 20 to 30% too narrow, by our tests.", "With spin–orbit coupling a gap in r²SCAN+rVV10 is usually too narrow, so it needn't be nearer the real one than the gap without."], "caution": "Some of these results are doubtful; see the notes after them.", "structure": {"cell": {"a": 7.868, "b": 13.621, "c": 7.825, "beta": 109.61}, "sites": [["Na", "2a", 0, 0, 0], ["Na", "2d", 0, 0.5, 0.5], ["Na", "4g", 0, 0.3373, 0], ["Th", "4h", 0, 0.1674, 0.5], ["Te", "4i", 0.2355, 0, 0.742], ["Te", "8j", 0.2464, 0.1726, 0.2584]], "relaxed_in": "r²SCAN+rVV10", "starting_structure": "a calculated one, made by putting other elements into a structure from the Materials Project or the Crystallography Open Database and relaxing it with the learned potential PET-OMat"}, "values": {"refractive_index_at_long_wavelengths": 2.58, "electronic_permittivity": 6.68, "refractive_index_at_589_nm": 2.92, "refractive_index_at_589_nm_by_polarisation": {"perpendicular to the ab plane": 2.79, "along b": 2.97, "along a": 2.99}, "birefringence_at_long_wavelengths": 0.119, "birefringence_at_589_nm": 0.195, "abbe_number": null, "onset_of_direct_absorption_at_1_per_μm_eV": 2.68, "onset_above_band_gap_eV": 0.4, "onset_of_direct_absorption_at_10_per_μm_eV": 2.9, "direct_absorption_at_589_nm_per_μm": 0, "efficiency_of_an_ideal_solar_cell_0.5_μm_thick_by_direct_absorption_percent": 8.5}, "ground_state": {"method": "r²SCAN+rVV10", "program": "dft", "energy_above_hull_meV_per_atom": 0, "magnetic_order": "none"}, "notes_on_the_results": {"notes": ["Every transition is moved up by 0.26 eV, which makes the least direct gap 2.28 eV, as in HSE06. That is also its band gap.", "The transition across r²SCAN+rVV10's least direct gap, at the zone-boundary point k = (0, 1, 0), is forbidden or nearly so: its Kane energy 2|p|²/m is under 0.01 eV. The first transition at that point whose mean Kane energy is 1 eV or more lies 0.70 eV higher.", "Direct absorption that is under 1 per μm, but can still matter in a thick piece, begins at the least direct gap of 2.28 eV.", "Some polarisation reaches 1 per μm at 2.61 eV, and at 2.72 eV all of them do, a spread of 0.11 eV. The first polarisation lies nearly perpendicular to the ab plane and the last at 6° from a, 88° apart.", "Up to 9 eV, the mean ε₂, smoothed by 0.1 eV, has peaks of 11 at 3.2 eV and 9.4 at 6.0 eV.", "The mean index rises by 0.4226 from 656 to 486 nm, for an Abbe number of 4.5, which doesn't count, since the crystal absorbs at or near those wavelengths.", "Sunlight (AM1.5G) offers 9.3 mA/cm² above the band gap of 2.28 eV, of which a film 500 nm thick on a mirror, with no reflection at its front, absorbs 4.7. With only the radiative loss of a perfect absorber with that gap, a film's efficiency would be 8.5%.", "Spin–orbit coupling, which is left out, narrows the least direct gap by 0.11 eV, and may move the onsets by as much."]}, "run_times": {"this_property": ["HSE06 single point with band energies (12 atoms, 3×3×3 k-mesh, bands at 8 k-points): 40 s on 16 vCPUs (Intel Xeon).", "r²SCAN+rVV10 single point with independent-particle optics (12 atoms, 36 k-points, 171 bands, k·p interpolation between the k-points): 2.8 min on 4 vCPUs (Intel Xeon).", "r²SCAN+rVV10 single point with independent-particle optics (12 atoms, 36 k-points, 1 k-point for the optics, 48 empty bands): 64 s on 4 vCPUs (Intel Xeon).", "Together these used 26 vCPU-minutes."]}}